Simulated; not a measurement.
{"formula": "NaLiO", "space_group": "P4/nmm", "property": "band gap", "method": {"name": "HSE06, without phonons or spin–orbit coupling, but for the values that name the coupling", "program": "dft", "known_error": "In our tests on four oxides of alkali or alkaline-earth metals to which it gave over 4 eV, HSE06 was 1.0 to 1.7 eV narrower than the measured band gap."}, "notes": ["In hindsight, the tests on four oxides probably overstate HSE06's error by about a fifth, since for Li₂O and CaO they set its indirect gap against a measured one that is probably direct. With its direct gaps for those two, HSE06 is about 0.8 to 1.35 eV too narrow."], "values": {"band_gap_eV": 5.1, "gap_type": "direct", "valence_top_at": "Γ", "conduction_bottom_at": "Γ", "least_direct_gap_eV": 5.1, "band_gap_with_spin_orbit_eV": 5.09}, "structure": {"origin_choice": 2, "cell": {"a": 3.347, "c": 5.306}, "sites": [["Na", "2c", 0.25, 0.25, 0.3562], ["Li", "2a", 0.75, 0.25, 0], ["O", "2c", 0.25, 0.25, 0.8001]], "relaxed_in": "r²SCAN", "starting_structure": "a calculated one from the Open Quantum Materials Database"}, "ground_state": {"method": "r²SCAN", "program": "dft", "energy_above_hull_meV_per_atom": 8, "band_gap_eV": 4.22, "magnetic_order": "none"}, "notes_on_the_results": {"notes": ["The gap with spin–orbit coupling is HSE06's, less the 0.01 eV that the coupling takes from the gap in r²SCAN on this structure."]}, "run_times": {"this_property": ["HSE06 single point with band energies (6 atoms, 108 k-points, bands at 2 k-points): 6 s on 16 vCPUs (Intel Xeon 6975P-C).", "r²SCAN+SOC single point with band energies (6 atoms, 150 k-points, with a search for the band edges over many further k-points): 4 s on 16 vCPUs (Intel Xeon).", "Together these used 2.7 vCPU-minutes.", "Of these, the runs added for a study of the band edges with spin–orbit coupling (methods run: r²SCAN+SOC) used 64 vCPU-seconds.", "A calculation may also rest on runs that weren't added for it."]}}